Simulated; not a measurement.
{"formula": "ZnAl2S4", "space_group": "I-42m", "property": "infrared spectrum", "method": {"name": "r²SCAN, from the harmonic vibrations at Γ and the Born charges", "program": "dft", "known_error": "In our tests of r²SCAN on 200 measured infrared and Raman lines of 41 crystals, half of the frequencies were within 1.6% and nine in ten within 7%, soft ones worst, but no intensity was compared with a measurement."}, "notes": ["By symmetry, the optical modes are 2A1 + 2B1, seen in Raman spectra alone; 3B2 + 5E, seen in both Raman and infrared spectra; and A2, seen in neither.", "Only a few kinds of bond are examined in naming a mode's motion, so it may also stretch others.", "The lines are at their harmonic, transverse frequencies. Stability away from Γ wasn't calculated. Intensities are areas, averaged over directions and for a mole of the formula as it's written. A relative one has the largest as 100, and is null where symmetry forbids the line. Brackets give the direction of the field that is absorbed. Only the main shares of the kinetic energy are given.", "The remaining notes are on the crystal's structure and ground state.", "The gap in r²SCAN is typically 20 to 30% too narrow, by our tests."], "caution": "Some of these results are doubtful; see the notes after them.", "values": {"infrared_active_lines": 8, "strongest_line_cm-1": 413, "its_intensity_km_per_mol": 881, "total_intensity_km_per_mol": 2849, "highest_polar_longitudinal_frequency_cm-1": 527, "lines": [{"frequency_cm-1": 128, "symmetry": "E (⊥ c)", "relative_intensity": 0, "raman_active": true, "kinetic_energy": "Zn 44%, S 31%, Al 25%"}, {"frequency_cm-1": 150, "symmetry": "B2 (∥ c)", "relative_intensity": 12, "raman_active": true, "kinetic_energy": "Zn 57%, S 40%"}, {"frequency_cm-1": 180, "symmetry": "E (⊥ c)", "relative_intensity": 7, "raman_active": true, "kinetic_energy": "S 72%, Al 18%"}, {"frequency_cm-1": 181, "symmetry": "B1", "relative_intensity": null, "raman_active": true, "kinetic_energy": "Al 57%, S 43%"}, {"frequency_cm-1": 227, "symmetry": "A1", "relative_intensity": null, "raman_active": true, "kinetic_energy": "S 100%"}, {"frequency_cm-1": 295, "symmetry": "E (⊥ c)", "relative_intensity": 39, "raman_active": true, "kinetic_energy": "S 70%, Zn 20%", "motion": "stretches Zn–S"}, {"frequency_cm-1": 307, "symmetry": "B2 (∥ c)", "relative_intensity": 7, "raman_active": true, "kinetic_energy": "S 81%, Zn 17%", "motion": "stretches Zn–S"}, {"frequency_cm-1": 347, "symmetry": "A1", "relative_intensity": null, "raman_active": true, "kinetic_energy": "S 100%"}, {"frequency_cm-1": 351, "symmetry": "A2", "relative_intensity": null, "raman_active": false, "kinetic_energy": "S 100%", "motion": "stretches Al–S"}, {"frequency_cm-1": 413, "symmetry": "E (⊥ c)", "relative_intensity": 100, "raman_active": true, "kinetic_energy": "Al 56%, S 44%", "motion": "stretches Al–S"}, {"frequency_cm-1": 419, "symmetry": "E (⊥ c)", "relative_intensity": 88, "raman_active": true, "kinetic_energy": "Al 69%, S 31%", "motion": "stretches Al–S"}, {"frequency_cm-1": 428, "symmetry": "B1", "relative_intensity": null, "raman_active": true, "kinetic_energy": "S 57%, Al 43%", "motion": "stretches Al–S"}, {"frequency_cm-1": 479, "symmetry": "B2 (∥ c)", "relative_intensity": 71, "raman_active": true, "kinetic_energy": "Al 73%, S 27%", "motion": "stretches Al–S"}]}, "structure": {"cell": {"a": 5.182, "c": 10.794}, "sites": [["Zn", "2a", 0, 0, 0], ["Al", "4d", 0, 0.5, 0.25], ["S", "8i", 0.2416, 0.2416, 0.374]], "relaxed_in": "r²SCAN", "starting_structure": "a calculated one from the Alexandria database"}, "ground_state": {"method": "r²SCAN", "program": "dft", "energy_above_hull_meV_per_atom": 15, "magnetic_order": "none"}, "notes_on_the_results": {"notes": ["The second strongest line, at 419 cm⁻¹, is 88% as strong as the strongest, so a small error could make them change places.", "The Born charges, as means over directions and each element's atoms, are 1.97 for Zn, 2.54 for Al and −1.76 for S. A line's dipole needn't follow from the mean Born charges, since their principal values run from −2.28 to −1.06 for S.", "The remaining notes are on the crystal's structure and ground state.", "The crystal lies 15 meV per atom above another structure of this formula, a measured one (COD 2310489) in space group Fd-3m."]}, "run_times": {"this_property": ["r²SCAN DFPT Γ-point phonons, permittivity and Born charges with their ground state (7 atoms, 75 k-points, further k-points of its own for the field's response): 59 s on 4 vCPUs (Intel Xeon)."]}}